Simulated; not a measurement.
{"case": "Cu as an interstitial at the interface of AlN on GaN(0001)", "method": "The results below are calculated by density functional theory, and not measured. Each follows the name of its functional. The learned potential PET-MAD relaxed 60 starting structures. From its lowest, the roomiest holes, forms found in other regions and displacements of the best, r²SCAN in our DFT code (PAW, 500 eV, Gaussian smearing of 0.1 eV) relaxed 27 to 0.02 eV/Å on a shifted 4×4 k-mesh, and gave the listed sites' values on 10×10. The cell keeps the clean superlattice's size. HSE06, also in our DFT code, ran on the whole cell at r²SCAN's structures. Its value is its difference from r²SCAN on 4×4, added to r²SCAN's. Taking that on 3×3 instead moves the energies and shifts that are given by up to 0.01 eV. Band edges are the bulk crystal's in the same functional, placed in the cell by the potential at its atoms. A site has spin only where a moment is given, but HSE06 also allows it on the others that have no wide gap. Nothing has spin–orbit coupling.", "check_against_measurements": "Eight partition energies, of B, P and As between Si or Ge and SiGe and of Be and Zn at junctions on GaAs and InP, were compared with values worked out from measured concentrations, after scaling to the measured alloy where that differed. r²SCAN had the preferred side right in all eight and missed them by 0.05 eV (root mean square), and HSE06 by 0.07 eV, against 0.12 eV for guessing no preference. Arsenic was tested only against Ge, and the values on Si are means over two ordered alloys, of which that with 25% Ge gave P no preference. No measurement tested the segregation energies to the interface itself, the shifts, the offsets, any interstitial, any other dopant or host, or any other sort of junction.", "numerical_checks": "In 13 cases at such junctions, r²SCAN single points in VASP came within 0.02 eV of our DFT code's for one segregation energy each and any shift, and a finer k-mesh moved those by up to 0.02 eV. A longer search found no lower site for that energy. In eight more, with Li, Na, Cu, Br, Tl, Pb, Sc and Cd, r²SCAN in VASP came within 0.03 eV.", "limits": "This is one ordered interface at 0 K, with one dopant atom in each cell. It has no steps, dislocations, vacancies, clusters or second phases, which can dominate a real sample, and nothing tests whether so much of the dopant would dissolve.", "interface": "Calculated figures here are r²SCAN's, unless another method is named. The cell is a coherent (0001) superlattice of 23 Å of GaN and 22 Å of AlN, in the wurtzite structure, at r²SCAN's lattice constant of GaN (a = 3.183 Å). The AlN is stretched by 2.4% in the plane. The two interfaces have opposite polarisation charges, and the doped one, in the cell's middle, has the AlN on the Ga-polar face. In the clean cell no carriers screen those charges, so an electron's energy changes by −0.52 eV/nm upwards through the GaN and by +0.58 through the AlN. These fields depend on the layers' thicknesses, and a dopant's carriers can screen them. The atoms and the period were relaxed in r²SCAN from the ideal lattice's sites. No intermixed or stepped interface was tried, and there are no dislocations.", "definitions": "The segregation energy is that of the cell with Cu on the lowest site found at the interface, less that with it on the lowest found in one side's interior, both as an interstitial. It is negative where the dopant prefers the interface, which reaches from about 2.6 Å under the boundary to 2.5 Å over it. The boundary is the height at which GaN, below, meets AlN. The energies in sites count from that lowest site at the interface. Every cell is neutral and has one dopant, so in an interior too the dopants form a sheet. Its carriers can pass to the other side, 1 to 2 nm away, so that reference isn't a bulk crystal's at a set Fermi level. The shift is the rise that the dopant gives to the bands of AlN against those of GaN, from the electrostatic potential at each side's deep atoms, followed along its slope to the boundary. Only one of the cell's two interfaces is doped. An offset is the edge of AlN less that of GaN. It wasn't tried in place of N, Ga or Al, where it may lie lower.", "warnings": ["There is no value at a lower density, so how far the results are from a lone dopant's is untested.", "Some of these results are doubtful; see the notes after them."], "dopant_density_in_1e14_per_cm2": 2.85, "segregation_energy_eV": {"from the interior of GaN": {"r2SCAN": 0.24, "HSE06": 0.18}, "from the interior of AlN": {"r2SCAN": -0.58, "HSE06": -0.53}}, "band_offset_shift_eV": {"r2SCAN": null, "HSE06": null}, "lowest_site_at_the_interface": {"relaxed_in": "r2SCAN", "place": "the interface", "sort": "as an interstitial", "height_over_the_boundary_A": 0.2, "neighbours": "3 N at 2.04 to 2.05 Å and 3 Ga at 2.33 to 2.34 Å", "moment_muB": {"r2SCAN": 0.4}}, "partition_energy_eV": {"inside AlN less inside GaN": {"r2SCAN": 0.81, "HSE06": 0.71}}, "band_offsets_eV": {"r2SCAN": {"clean": {"valence": -0.5, "conduction": 1.51}}, "HSE06": {"clean": {"valence": -0.48, "conduction": 1.39}}}, "sites": [{"relaxed_in": "r2SCAN", "place": "the interior of GaN", "sort": "as an interstitial", "height_over_the_boundary_A": -12.7, "neighbours": "3 N at 2.01 Å", "counts_as_the_interface": false, "energy_eV": {"r2SCAN": -0.24, "HSE06": -0.18}}, {"relaxed_in": "r2SCAN", "place": "the interior of GaN", "sort": "as an interstitial", "height_over_the_boundary_A": -10.1, "neighbours": "3 N at 2.01 Å", "counts_as_the_interface": false, "energy_eV": {"r2SCAN": -0.2}}, {"relaxed_in": "r2SCAN", "place": "the interface", "sort": "as an interstitial", "height_over_the_boundary_A": -2.4, "neighbours": "3 N at 2.03 Å", "counts_as_the_interface": true, "energy_eV": {"r2SCAN": 0.0, "HSE06": 0.06}, "band_offset_shift_eV": {"r2SCAN": null, "HSE06": null}}, {"relaxed_in": "r2SCAN", "place": "the interface", "sort": "as an interstitial", "height_over_the_boundary_A": 0.2, "neighbours": "3 N at 2.04 to 2.05 Å and 3 Ga at 2.33 to 2.34 Å", "moment_muB": {"r2SCAN": 0.4}, "counts_as_the_interface": true, "energy_eV": {"r2SCAN": 0.0, "HSE06": 0.0}, "band_offset_shift_eV": {"r2SCAN": null, "HSE06": null}}, {"relaxed_in": "r2SCAN", "place": "the interface", "sort": "as an interstitial", "height_over_the_boundary_A": 2.8, "neighbours": "3 N at 1.99 Å", "moment_muB": {"r2SCAN": 0.8}, "counts_as_the_interface": true, "energy_eV": {"r2SCAN": 0.62}, "band_offset_shift_eV": {"r2SCAN": null}}, {"relaxed_in": "r2SCAN", "place": "the interface", "sort": "as an interstitial", "height_over_the_boundary_A": 2.8, "neighbours": "3 N at 1.99 Å", "moment_muB": {"r2SCAN": 0.8}, "counts_as_the_interface": true, "energy_eV": {"r2SCAN": 0.62}, "band_offset_shift_eV": {"r2SCAN": null}}, {"relaxed_in": "r2SCAN", "place": "the interior of AlN", "sort": "as an interstitial", "height_over_the_boundary_A": 10.2, "neighbours": "3 N at 1.99 Å", "moment_muB": {"r2SCAN": 0.8}, "counts_as_the_interface": false, "energy_eV": {"r2SCAN": 0.61}}, {"relaxed_in": "r2SCAN", "place": "the interior of AlN", "sort": "as an interstitial", "height_over_the_boundary_A": 12.7, "neighbours": "3 N at 1.98 to 1.99 Å", "moment_muB": {"r2SCAN": 0.7}, "counts_as_the_interface": false, "energy_eV": {"r2SCAN": 0.58, "HSE06": 0.53}}], "change_in_an_electrons_potential_energy": {"about": "In r²SCAN, with the dopant on that lowest site: the median over the other atoms in slices of 4 Å, against the deep atoms of GaN.", "height_over_the_boundary_A": [-22, -18, -14, -10, -6, -2, 2, 5, 10, 14, 18, 21], "eV": [-0.02, -0.01, 0.0, 0.0, -0.03, -0.1, -0.38, -0.22, -0.17, -0.12, -0.07, -0.03]}, "why_null": ["For r²SCAN's shift, HSE06's shift and a shift in sites: the doped cell has a partly filled band or bent bands, so that the shift depends on where it's read."], "structures": {"about": "Cartesian positions in Å, both relaxed in r²SCAN. The doped one has the lowest site at the interface, and began with the dopant in a hole of the clean one. Atoms count from 1.", "cell": [[6.3656, 0.0, 0.0], [-3.1828, 5.5127, 0.0], [0.0, 0.0, 45.472]], "boundary_z": 23.05, "clean": ["N 0.000 1.838 0.713", "N -1.592 4.595 0.713", "N 3.182 1.838 0.712", "N 1.591 4.595 0.713", "Ga 1.591 0.920 1.349", "Ga -0.001 3.676 1.349", "Ga 4.774 0.920 1.349", "Ga 3.182 3.676 1.349", "N 1.591 0.919 3.311", "N -0.001 3.676 3.312", "N 4.774 0.919 3.312", "N 3.182 3.676 3.312", "Ga -0.001 1.838 3.937", "Ga -1.592 4.595 3.937", "Ga 3.182 1.838 3.937", "Ga 1.591 4.594 3.937", "N -0.001 1.838 5.900", "N -1.592 4.594 5.900", "N 3.182 1.838 5.900", "N 1.591 4.594 5.900", "Ga 1.591 0.919 6.526", "Ga -0.001 3.676 6.526", "Ga 4.774 0.919 6.526", "Ga 3.182 3.676 6.526", "N 1.591 0.919 8.490", "N -0.001 3.676 8.490", "N 4.774 0.919 8.490", "N 3.182 3.676 8.490", "Ga -0.001 1.838 9.115", "Ga -1.592 4.594 9.115", "Ga 3.182 1.838 9.115", "Ga 1.591 4.594 9.115", "N -0.001 1.838 11.079", "N -1.592 4.594 11.079", "N 3.182 1.838 11.079", "N 1.591 4.594 11.079", "Ga 1.591 0.919 11.705", "Ga -0.001 3.676 11.705", "Ga 4.773 0.919 11.705", "Ga 3.182 3.676 11.705", "N 1.590 0.919 13.668", "N -0.001 3.676 13.668", "N 4.773 0.919 13.668", "N 3.182 3.676 13.668", "Ga -0.001 1.838 14.294", "Ga -1.593 4.594 14.294", "Ga 3.182 1.838 14.294", "Ga 1.590 4.594 14.294", "N -0.001 1.838 16.258", "N -1.593 4.594 16.258", "N 3.182 1.838 16.258", "N 1.590 4.594 16.258", "Ga 1.590 0.919 16.884", "Ga -0.001 3.675 16.884", "Ga 4.773 0.919 16.884", "Ga 3.181 3.675 16.884", "N 1.590 0.919 18.848", "N -0.001 3.675 18.848", "N 4.773 0.919 18.848", "N 3.181 3.675 18.848", "Ga -0.001 1.838 19.473", "Ga -1.593 4.594 19.473", "Ga 3.181 1.837 19.473", "Ga 1.590 4.594 19.473", "N -0.001 1.837 21.437", "N -1.593 4.594 21.437", "N 3.181 1.837 21.437", "N 1.590 4.594 21.437", "Ga 1.590 0.919 22.066", "Ga -0.001 3.675 22.065", "Ga 4.773 0.918 22.066", "Ga 3.181 3.675 22.066", "N 1.590 0.918 24.035", "N -0.002 3.675 24.034", "N 4.773 0.918 24.034", "N 3.181 3.675 24.034", "Al -0.002 1.837 24.591", "Al -1.593 4.594 24.591", "Al 3.181 1.837 24.591", "Al 1.590 4.594 24.591", "N -0.001 1.837 26.488", "N -1.593 4.593 26.489", "N 3.181 1.837 26.489", "N 1.590 4.593 26.488", "Al 1.590 0.918 27.055", "Al -0.001 3.675 27.055", "Al 4.773 0.918 27.055", "Al 3.182 3.675 27.055", "N 1.590 0.918 28.951", "N -0.001 3.675 28.951", "N 4.773 0.918 28.951", "N 3.182 3.675 28.951", "Al -0.001 1.837 29.517", "Al -1.592 4.594 29.517", "Al 3.182 1.837 29.517", "Al 1.590 4.594 29.517", "N -0.001 1.837 31.413", "N -1.592 4.594 31.413", "N 3.182 1.837 31.413", "N 1.590 4.594 31.413", "Al 1.591 0.919 31.979", "Al -0.001 3.675 31.979", "Al 4.773 0.919 31.979", "Al 3.182 3.675 31.978", "N 1.591 0.919 33.874", "N -0.001 3.675 33.874", "N 4.774 0.919 33.874", "N 3.182 3.675 33.874", "Al -0.001 1.838 34.440", "Al -1.592 4.594 34.440", "Al 3.182 1.838 34.440", "Al 1.591 4.594 34.440", "N -0.001 1.838 36.336", "N -1.592 4.594 36.336", "N 3.182 1.838 36.336", "N 1.591 4.594 36.336", "Al 1.591 0.919 36.902", "Al -0.001 3.676 36.902", "Al 4.774 0.919 36.902", "Al 3.182 3.676 36.902", "N 1.591 0.920 38.798", "N -0.001 3.676 38.798", "N 4.774 0.919 38.798", "N 3.182 3.676 38.798", "Al -0.001 1.838 39.364", "Al -1.592 4.595 39.364", "Al 3.182 1.838 39.364", "Al 1.591 4.595 39.364", "N -0.001 1.838 41.260", "N -1.592 4.595 41.260", "N 3.182 1.838 41.260", "N 1.591 4.595 41.260", "Al 1.591 0.919 41.826", "Al -0.001 3.676 41.826", "Al 4.774 0.919 41.826", "Al 3.182 3.676 41.826", "N 1.591 0.920 43.722", "N -0.001 3.676 43.722", "N 4.774 0.920 43.722", "N 3.182 3.676 43.722", "Al 0.000 1.838 44.286", "Al -1.592 4.595 44.286", "Al 3.182 1.838 44.286", "Al 1.591 4.595 44.287"], "doped": ["N 0.000 1.837 0.703", "N -1.592 4.593 0.703", "N 3.183 1.837 0.703", "N 1.591 4.593 0.703", "Ga 1.591 0.918 1.329", "Ga 0.000 3.675 1.329", "Ga 4.774 0.918 1.329", "Ga 3.183 3.675 1.329", "N 1.591 0.918 3.284", "N 0.000 3.674 3.284", "N 4.774 0.918 3.284", "N 3.183 3.674 3.284", "Ga 0.000 1.837 3.900", "Ga -1.591 4.593 3.900", "Ga 3.183 1.837 3.900", "Ga 1.591 4.593 3.900", "N 0.000 1.837 5.856", "N -1.591 4.593 5.856", "N 3.183 1.837 5.856", "N 1.591 4.593 5.856", "Ga 1.591 0.918 6.472", "Ga 0.000 3.674 6.472", "Ga 4.774 0.918 6.472", "Ga 3.183 3.674 6.472", "N 1.592 0.918 8.428", "N 0.000 3.674 8.428", "N 4.775 0.918 8.428", "N 3.183 3.674 8.428", "Ga 0.000 1.837 9.044", "Ga -1.591 4.593 9.044", "Ga 3.183 1.837 9.043", "Ga 1.592 4.593 9.044", "N 0.001 1.837 11.001", "N -1.591 4.593 11.001", "N 3.183 1.837 10.999", "N 1.592 4.593 11.001", "Ga 1.593 0.918 11.615", "Ga 0.001 3.674 11.618", "Ga 4.774 0.918 11.615", "Ga 3.183 3.673 11.615", "N 1.593 0.918 13.571", "N 0.001 3.674 13.577", "N 4.774 0.918 13.571", "N 3.183 3.673 13.571", "Ga 0.001 1.833 14.187", "Ga -1.594 4.595 14.187", "Ga 3.184 1.836 14.190", "Ga 1.595 4.595 14.187", "N 0.001 1.830 16.144", "N -1.596 4.596 16.143", "N 3.184 1.836 16.151", "N 1.598 4.596 16.144", "Ga 1.593 0.918 16.768", "Ga 0.001 3.674 16.735", "Ga 4.774 0.918 16.769", "Ga 3.184 3.673 16.768", "N 1.595 0.918 18.737", "N 0.001 3.674 18.673", "N 4.773 0.919 18.738", "N 3.184 3.672 18.737", "Ga 0.002 1.860 19.326", "Ga -1.571 4.581 19.329", "Ga 3.183 1.837 19.352", "Ga 1.573 4.581 19.327", "N 0.002 1.894 21.284", "N -1.542 4.564 21.287", "N 3.183 1.837 21.369", "N 1.543 4.563 21.284", "Ga 1.583 0.912 21.912", "Ga 0.001 3.674 22.015", "Ga 4.785 0.912 21.903", "Ga 3.184 3.684 21.913", "N 1.610 0.930 24.203", "N -0.001 3.676 24.060", "N 4.754 0.930 24.215", "N 3.182 3.653 24.202", "Al -0.001 1.916 24.756", "Al -1.527 4.557 24.752", "Al 3.182 1.838 24.703", "Al 1.523 4.556 24.756", "N 0.000 1.859 26.630", "N -1.575 4.584 26.628", "N 3.181 1.839 26.615", "N 1.573 4.583 26.630", "Al 1.598 0.923 27.165", "Al -0.001 3.676 27.226", "Al 4.766 0.923 27.163", "Al 3.182 3.667 27.165", "N 1.589 0.918 29.059", "N -0.001 3.676 29.094", "N 4.775 0.918 29.058", "N 3.182 3.677 29.059", "Al -0.001 1.832 29.627", "Al -1.598 4.597 29.628", "Al 3.182 1.838 29.616", "Al 1.595 4.597 29.627", "N -0.001 1.835 31.513", "N -1.594 4.595 31.513", "N 3.182 1.838 31.507", "N 1.593 4.595 31.513", "Al 1.591 0.919 32.069", "Al -0.001 3.675 32.065", "Al 4.773 0.919 32.069", "Al 3.182 3.675 32.069", "N 1.591 0.919 33.956", "N -0.001 3.675 33.953", "N 4.773 0.919 33.956", "N 3.182 3.674 33.956", "Al -0.001 1.838 34.511", "Al -1.592 4.594 34.511", "Al 3.182 1.838 34.513", "Al 1.590 4.594 34.511", "N -0.001 1.838 36.398", "N -1.592 4.594 36.398", "N 3.182 1.837 36.400", "N 1.591 4.594 36.398", "Al 1.591 0.919 36.955", "Al -0.001 3.675 36.955", "Al 4.774 0.919 36.955", "Al 3.182 3.675 36.955", "N 1.591 0.918 38.842", "N -0.001 3.675 38.842", "N 4.774 0.918 38.842", "N 3.182 3.675 38.842", "Al -0.001 1.837 39.399", "Al -1.592 4.594 39.399", "Al 3.182 1.837 39.399", "Al 1.591 4.594 39.399", "N -0.001 1.837 41.286", "N -1.592 4.594 41.286", "N 3.182 1.837 41.286", "N 1.591 4.594 41.286", "Al 1.591 0.918 41.843", "Al 0.000 3.675 41.843", "Al 4.774 0.918 41.843", "Al 3.182 3.675 41.843", "N 1.591 0.918 43.730", "N 0.000 3.675 43.730", "N 4.774 0.918 43.730", "N 3.182 3.675 43.730", "Al 0.000 1.837 44.285", "Al -1.592 4.593 44.285", "Al 3.182 1.837 44.285", "Al 1.591 4.593 44.285", "Cu 6.357 0.005 23.363"]}, "notes_on_the_results": {"warnings": ["The clean cell has a built-in field, so its band edges are followed to the boundary, and in r²SCAN its offsets change by 0.11 eV for each Å by which that is placed differently.", "The cell's built-in field acts on any carriers that the dopant frees, so its values depend on the layers' thickness.", "In r²SCAN Cu lies lower inside GaN than on any site that was found at the interface."]}, "run_times": ["r²SCAN relaxation in our DFT code, 29 runs (144 to 145 atoms): 68 to 897 s each on 16 vCPUs (AMD EPYC, Intel Xeon).", "search of the dopant's sites with the learned potential PET-MAD (144 atoms): 181 s on 16 vCPUs (Intel Xeon).", "r²SCAN single point in our DFT code, 15 runs (144 to 145 atoms): 36 to 598 s each on 16 vCPUs (AMD EPYC, Intel Xeon).", "run in our DFT code that needed a larger machine, 9 runs (145 atoms): 449 to 822 s each on 32 vCPUs (AMD EPYC).", "r²SCAN single point in our DFT code, 5 runs (145 atoms): 572 to 926 s each on 60 vCPUs (Intel Xeon).", "HSE06 single point in our DFT code, 2 runs (144 atoms): 128 to 205 s each on 16 vCPUs (AMD EPYC).", "run in our DFT code that needed a larger machine, 3 runs (145 atoms): 570 to 694 s each on 60 vCPUs (Intel Xeon).", "HSE06 single point in our DFT code, 4 runs (145 atoms): 387 to 1,198 s each on 60 vCPUs (AMD EPYC, Intel Xeon).", "HSE06 single point in our DFT code, 4 runs (145 atoms): 144 to 467 s each on 32 vCPUs (AMD EPYC).", "r²SCAN band edges of a bulk crystal in our DFT code, 4 runs (4 atoms): 4 to 8 s each on 16 vCPUs (AMD EPYC).", "HSE06 band edges of a bulk crystal in our DFT code, 2 runs (4 atoms): 8 to 10 s each on 16 vCPUs (AMD EPYC)."]}